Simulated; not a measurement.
{"formula": "Ag2MnSiS4", "space_group": "I-42m", "property": "orbital make-up of the electronic states", "method": {"name": "r²SCAN, with Löwdin's projections of the states", "program": "our DFT code", "known_error": "In our tests on 61 crystals, our DFT code and VASP agreed within 0.05 eV on a centre and 1 point on a share nine times in ten, but another choice of orbitals often changes a share by 10 to 60% of itself, and typically moves a centre by 0.1 eV, or by 0.3 for an early metal's d and 0.7 for a metal's p."}, "notes": ["Our DFT code projects the states on free atoms' orbitals, made orthogonal by Löwdin's method, and our own script averages over energy, so counts and shares are approximate.", "A shell's centre is the mean energy of the middle 80% of its filled states, over all its element's atoms, and its marks are the means around their 10% and 90% points. Its count includes its share of the bonds, so a formally empty shell has one too.", "Energies are from the valence-band top, and states are counted down to −12 eV, or −17 for Si 3p and S 3p. A shell may have gaps between its marks, so its centre is a mean and needn't be a level. Weight in a distant band can pull a mark far out, and the centre too.", "The shares of the highest filled and the lowest empty state are means over any states that are degenerate with them. Those within 0.3 eV can differ, since a flatter band nearby can outweigh that state.", "The rest of the states lies in shells that aren't named, such as most elements' outer s, or in no orbital, as between the atoms. At the lowest empty state it is so large that the named shells are a poor description. Most metals' empty p shells aren't projected on, so their neighbours' counts and shares take in part of that weight.", "The remaining notes are on the crystal's structure and ground state.", "r²SCAN can choose the wrong magnetic order, or give one to a crystal that really has none."], "caution": "The crystal's structure or ground state is in some doubt; see the notes after the results.", "structure": {"cell": {"a": 5.419, "c": 11.663}, "sites": [["Ag", "4d", 0, 0.5, 0.25], ["Mn", "2a", 0, 0, 0], ["Si", "2b", 0, 0, 0.5], ["S", "8i", 0.2265, 0.2265, 0.3927]], "relaxed_in": "r²SCAN", "starting_structure": "a calculated one from the Alexandria database"}, "values": {"filled_shells": {"Ag 4d": {"electrons_per_atom": 9.8, "centre_eV": -3.1, "lower_mark_eV": -4.4, "upper_mark_eV": -1.3}, "Mn 3d": {"electrons_per_atom": 5.3, "centre_eV": -2.81, "lower_mark_eV": -4.4, "upper_mark_eV": -1.1}, "Si 3p": {"electrons_per_atom": 2.2, "centre_eV": null, "lower_mark_eV": null, "upper_mark_eV": -2.6}, "S 3p": {"electrons_per_atom": 4.9, "centre_eV": -3.27, "lower_mark_eV": -5.8, "upper_mark_eV": -0.6}}, "shares_within_0.3_eV_of_the_valence_band_top_percent": {"S 3p": 64, "Ag 4d": 22, "Mn 3d": 10, "Si 3p": 1, "the rest": 3}, "shares_within_0.3_eV_of_the_conduction_band_bottom_percent": {"Mn 3d": 56, "S 3p": 7, "Si 3p": 2, "Ag 4d": 1, "the rest": 34}, "shares_of_the_highest_filled_state_percent": {"S 3p": 68, "Ag 4d": 22, "Mn 3d": 9, "the rest": 2}, "shares_of_the_lowest_empty_state_percent": {"Mn 3d": 22, "S 3p": 5, "Ag 4d": 1, "the rest": 73}}, "ground_state": {"method": "r²SCAN", "program": "our DFT code", "energy_above_hull_meV_per_atom": 10, "magnetic_order": "antiferromagnetic"}, "notes_on_the_results": {"notes": ["Part of Si 3p lies far down, among the s bands, which pull its lower mark down to −13.2 eV, and can pull its centre too, which comes out at −7.42 eV, so neither is given as a value.", "The remaining notes are on the crystal's structure and ground state.", "Without a U, the gap in r²SCAN of a compound with moments on an open d shell can be several times too narrow."]}, "run_times": {"this_property": ["Our DFT code, r²SCAN single point with density of states (16 atoms, 5×5×5 k-mesh, 11×11×11 k-mesh for the density of states, spin-polarised): 2.4 min on 16 vCPUs (AMD EPYC)."]}}